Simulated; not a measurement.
{"formula": "Ni2Pt3Cu4", "space_group": "C2/m", "property": "Bader charges", "method": {"name": "r²SCAN, with Bader's analysis of the density", "program": "our DFT code", "known_error": "In our tests on over 100 crystals, our DFT code's and VASP's mean charges of an element differed by 0.01 e in the median, and by about 0.3 e at most, in perchlorates, where our DFT code's match a calculation with all the electrons."}, "notes": ["Sites are numbered by element in the order of the structure's list, and are given only where an element's atoms differ by 0.05 e or more.", "A Bader charge is not an oxidation state: in a salt it's usually smaller, and in an alloy it also counts how the atoms share the space.", "Our own script averages the atoms' charges, and gives any maximum of the density on a bond between two like atoms of a non-metal or metalloid to those atoms.", "Electrons between the atoms, as in an electride, count as an atom's unless the density has a maximum there.", "The values leave out spin–orbit coupling.", "The remaining notes are on the crystal's structure and ground state.", "r²SCAN can give a metal moments that are too large, or that the real one lacks, and can choose the wrong order."], "values": {"mean_charges_e": {"Ni": 0.29, "Pt": -0.56, "Cu": 0.27}, "charges_of_unlike_sites_e": {"Cu1": 0.24, "Cu2": 0.31}, "mean_basin_volumes_Å3": {"Ni": 10.6, "Pt": 17.1, "Cu": 10.6}}, "structure": {"cell": {"a": 13.249, "b": 2.685, "c": 7.061, "beta": 114.26}, "sites": [["Ni", "4i", 0.3288, 0, 0.9949], ["Pt", "2a", 0, 0, 0], ["Pt", "4i", 0.1456, 0, 0.6715], ["Cu", "4i", 0.187, 0, 0.3349], ["Cu", "4i", 0.4745, 0, 0.6659]], "relaxed_in": "r²SCAN", "starting_structure": "a calculated one from the Alexandria database"}, "ground_state": {"method": "r²SCAN", "program": "our DFT code", "energy_above_hull_meV_per_atom": 48, "magnetic_order": "ferromagnetic"}, "run_times": {"this_property": ["Our DFT code, r²SCAN single point with Bader charges (9 atoms, 864 k-points, spin-polarised): 68 s on 16 vCPUs (AMD EPYC)."]}}